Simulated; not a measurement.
{"formula": "BaSnO3", "space_group": "Pm-3m", "property": "phonon-limited carrier mobility", "of": {"carriers": "electrons"}, "method": {"name": "An attempt at the iterated Boltzmann equation with all phonons and electron–phonon matrix elements in PBEsol at the structure given, dipoles and quadrupoles included, on bands that our own script fitted to HSE06's, without spin–orbit coupling", "program": "ABINIT 10.8.3, and our DFT code for HSE06's bands", "known_error": "In our tests it found imaginary phonons in several crystals that exist at 300 K, among them halides of silver and thallium, and cubic perovskites."}, "notes": ["The remaining notes are on the crystal's structure and ground state.", "The gap of an oxide of Zn, Cd, In or tetravalent Sn in r²SCAN is often half the real one."], "structure": {"cell": {"a": 4.131}, "sites": [["Ba", "1a", 0, 0, 0], ["Sn", "1b", 0.5, 0.5, 0.5], ["O", "3c", 0, 0.5, 0.5]], "relaxed_in": "r²SCAN", "starting_structure": "a measured one from the Crystallography Open Database"}, "values": {"drift_mobility_300K_cm2_per_V_s": null}, "measured": ["The measured electron mass is about 0.19 mₑ (quoted by Aggoune et al., arXiv:2105.07817, 2021).", "The measured electronic permittivity is about 4.3, for light of 0.75 eV, at room temperature, by spectroscopic ellipsometry, on a single crystal (Luo et al., arXiv:1204.4657, 2012)."], "ground_state": {"method": "r²SCAN", "program": "our DFT code", "energy_above_hull_meV_per_atom": 0, "magnetic_order": "none"}, "notes_on_the_results": {"notes": ["No value is given, since the crystal has imaginary phonons in PBEsol at this structure, which wasn't relaxed in PBEsol. The crystal may distort, or be held by its atoms' own motion, or PBEsol may be wrong at this structure.", "The run's numbers follow all the same, and may be far off. Its mobility at 300 K came out at 250 cm²/(V s). The imaginary phonons, which reach about 6.4i meV, are left out of the scattering. Real phonons near zero energy scatter too strongly, since nothing here stiffens them as the atoms' own motion would at 300 K.", "The electrons lie in one valley at Γ.", "Averaged over the electrons at 300 K, their conductivity mass is 0.21 mₑ and their density-of-states mass 0.20 mₑ. The mobility and that conductivity mass imply that they lose their momentum every 30 fs.", "With PBEsol's gap widened by 1.84 eV to HSE06's, the electronic permittivity is 4.2. The highest phonon has 90 meV.", "With a third as many wavevectors for the carriers, the mobility is 2% higher."]}, "run_times": {"this_property": ["ABINIT, PBEsol search for band valleys with its ground state (5 atoms): 2.7 min on 32 vCPUs (Intel Xeon).", "ABINIT, PBEsol DFPT electron–phonon coupling with its ground state and iterative Boltzmann mobilities, completed despite an imaginary phonon (5 atoms, 4×4×4 q-mesh, k-meshes up to 92×92×92 near the band edge): 63 min on 60 vCPUs (AMD EPYC)."]}}